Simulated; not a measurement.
{"formula": "Ti4Co4Ge7", "space_group": "I4/mmm", "property": "band gap", "method": {"name": "HSE06, without phonons or spin–orbit coupling", "program": "dft", "known_error": "In our tests HSE06 closed several narrow gaps, of up to 0.3 eV, and an optical one of 0.75 eV. A zero can also be false where the real crystal has a lower symmetry."}, "notes": ["The remaining notes are on the crystal's structure and ground state.", "r²SCAN puts the magnetic metals Cr, Fe and Co too low in energy beside many of their compounds, so one that has been made can seem unstable, most of all where that element is among its competing phases."], "structure": {"cell": {"a": 12.773, "c": 5.048}, "sites": [["Ti", "8h", 0.3631, 0.3631, 0], ["Ti", "8i", 0.1922, 0, 0], ["Co", "16k", 0.15, 0.65, 0.25], ["Ge", "4e", 0, 0, 0.251], ["Ge", "8h", 0.2033, 0.2033, 0], ["Ge", "8i", 0.4031, 0, 0], ["Ge", "8j", 0.215, 0.5, 0]], "relaxed_in": "r²SCAN", "starting_structure": "a calculated one from the Materials Project"}, "values": {"band_gap_eV": 0.0}, "ground_state": {"method": "r²SCAN", "program": "dft", "energy_above_hull_meV_per_atom": 16, "band_gap_eV": 0.0, "magnetic_order": "none"}, "run_times": {"this_property": ["HSE06 single point with band energies (30 atoms, 81 k-points, bands at 9 k-points): 14 min on 32 vCPUs (AMD EPYC)."]}}